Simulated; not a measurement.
{"formula": "AsP3", "space_group": "Pm", "property": "spin–orbit splittings at the band edges", "method": {"name": "r²SCAN with spin–orbit coupling", "program": "dft", "known_error": "In our tests on 11 semiconductors with no atom heavier than tellurium, r²SCAN's split-off energies were typically 5% under the measured ones (in Carrier and Wei, arXiv:cond-mat/0403409), while its gaps are usually too narrow, and its spin splittings have had only one test against measurement (Sakano et al., arXiv:1205.3005)."}, "notes": ["The bands, and so the gap, were made self-consistent with spin–orbit coupling, with no atom moved.", "Coordinates of k are in the reciprocal axes of the conventional cell."], "caution": "Some of these results are doubtful; see the notes after them.", "values": {"r²SCAN_gap_without_the_coupling_eV": 0.2, "r²SCAN_gap_with_the_coupling_eV": 0.19, "valence_top_at": "near k = (0.09, 0, −0.2)", "conduction_bottom_at": "zone-boundary point k = (0, 0, 0.5)", "valence_spin_splitting_meV": 5, "conduction_spin_splitting_meV": 0, "conduction_spin_splitting_coefficient_α_eV_Å": 0.15}, "structure": {"cell": {"a": 4.569, "b": 3.377, "c": 5.617, "beta": 102.8}, "sites": [["As", "1a", 0, 0, 0], ["P", "1a", 0.286, 0, 0.4107], ["P", "1b", 0.6062, 0.5, 0.4066], ["P", "1b", 0.6556, 0.5, 0.0192]], "relaxed_in": "r²SCAN+rVV10", "starting_structure": "a calculated one from the Alexandria database"}, "ground_state": {"method": "r²SCAN+rVV10", "program": "dft", "energy_above_hull_meV_per_atom": 38, "magnetic_order": "none"}, "notes_on_the_results": {"notes": ["r²SCAN's gap with the coupling, 0.19 eV, is well under HSE06's with spin–orbit coupling, 0.55, which can make the spin splittings many times too large.", "Without the coupling, neither edge is a threefold level that lies clear of the other bands, so no split-off energy is given.", "Spins at the valence edge: the band's two branches lie 4.7 meV apart. The edge is a valley away from the k-points at which time reversal makes them meet, so it has no linear coefficient.", "Spins at the conduction edge: the band's two branches lie within 1 meV of each other. Near the zone-boundary point k = (0, 0, 0.5) they part by 2αk, with a linear coefficient α of 0.15 eV Å roughly along [1 0 0] and next to nothing across it. The spins keep mostly to one axis, along [0 1 0]. Their component along it makes up 100% of their squared length, with each direction of k weighted by its splitting squared. Rashba's pattern makes up 53% of the spins' squared length, with the same weights.", "The remaining notes are on the crystal's structure and ground state.", "In r²SCAN+rVV10, a gap as narrow as this crystal's is often half the real one, or less."]}, "run_times": {"this_property": ["r²SCAN single point, 2 runs (4 atoms): 5 s (120 k-points) and 12 s (420 k-points) on 4 vCPUs (AMD EPYC).", "r²SCAN single point with band energies, 3 runs (4 atoms, 240 k-points): from 8 s (bands at 27 k-points) to 15 s (bands at 400 k-points) on 4 vCPUs (AMD EPYC), summing to 31 s.", "r²SCAN+SOC single point with band energies (4 atoms, 160 k-points, with a search for the band edges over many further k-points): 11 s on 16 vCPUs (AMD EPYC).", "Together these used 6.1 vCPU-minutes."]}}